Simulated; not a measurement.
{"material": "amorphous Hf₃₅Ti₃₄Sc₃₁ oxide", "nominal_atomic_percent": {"Hf": 12.3, "O": 64.85, "Sc": 10.9, "Ti": 11.95}, "how_its_cells_were_made": "The learned potential PET-MAD-S 1.6 cooled 6 melts of about 100 atoms (starting temperature 3700 to 4500 K) at 82 to 98 K/ps, with its pressure corrected to DFT's, to 45% of their starting temperature, and then to 300 K in a few ps. VASP, in r²SCAN+rVV10 without spin, then relaxed each glass's atoms and volume at 0 K. Springs kept the hot anions from pairing. So fast a quench leaves more disorder than a real glass has, and the composition may really crystallise or unmix.", "cells": 6, "density": {"method": "The volume that VASP's r²SCAN+rVV10 gave after the learned potential's quench.", "known_error": "It was 4% from the measured density (root mean square) in 45 oxide glasses and dense films.", "g_per_cm3": 6.03}, "thermal_conductivity": {"method": "Calculated by the harmonic theory of Allen and Feldman, in r²SCAN+rVV10 without spin, by our plane-wave PAW DFT code. That relaxed each cell's atoms again at its volume, to 0.003 eV/Å, and found its force constants by perturbation theory, at 500 eV and Γ. They were interpolated to 4×4×4 wavevectors, with the long-ranged forces of the Born charges. A mode's diffusivity sums its couplings to the others by the heat flux, and we gave that sum's delta function a Gaussian's standard deviation of 1.2 meV, which is four spacings of the lower half of the modes. The modes have Bose–Einstein statistics, and the structure is frozen at every temperature. Anharmonicity, the long free paths of sound waves, any electrons' heat and a film's interfaces are left out.", "known_error": "It usually reads low, and it failed its check on films. For about 55 bulk oxide glasses at room temperature, it gave a median 0.8 of the measured value, and 0.65 to 1.1 for eight in ten. About a quarter of those were measured as diffusivities, which we multiplied by our own heat capacities. For 19 oxide and nitride films the median was 0.8 too, but that range was 0.5 to 1.6, and it predicted the changes between one laboratory's films no better than assuming none. In–Zn and In–Ga–Zn oxides read 0.45 to 0.75, and no oxide of Hf or Zr could be checked. Other temperatures are nearly unchecked, and the cold values can be much lower still, as Si₃N₄'s was at 100 K.", "numerical_tests": "In tests on three to fourteen oxide cells each, other k-points, a higher cutoff or HSE06 moved the value at 300 K by under 2%. Twice the atoms moved Al₂O₃'s by 2%, and SiO₂'s by −1 ± 8%. VASP's force constants, with our own sum, agreed within 3% in two cells.", "cautions": ["Some of these results are doubtful; see the notes after them."], "at_300_k_w_per_m_k": 0.999, "its_standard_error_over_the_cells": 0.02, "by_cell_at_300_k_w_per_m_k": {"1": 1.0, "2": 0.967, "3": 0.966, "4": 1.06, "5": 0.971, "6": 1.03}, "thermal_diffusivity_at_300_k_mm2_per_s": 0.382, "by_temperature_w_per_m_k": {"100 K": 0.439, "150 K": 0.648, "200 K": 0.805, "250 K": 0.918, "300 K": 0.999, "400 K": 1.1, "500 K": 1.16, "600 K": 1.19}, "notes_on_the_results": {"cautions": ["In cell 4, some interpolated modes away from Γ are imaginary, and are left out."]}}, "minimum_thermal_conductivity": {"method": "Cahill and Pohl's formula, for comparison, with the speeds of sound from Voigt's averages of VASP's r²SCAN+rVV10 elastic constants. For those a learned potential proposed how the ions follow a strain.", "known_error": "For about 75 oxides and nitrides, the value at 300 K was a median 1.0 times the measured one, and 0.7 to 1.6 for eight in ten. Such cells' Young's moduli average about a fifth under the measured ones, so the speeds are probably a tenth low.", "longitudinal_and_transverse_speeds_km_per_s": [5.64, 2.9], "at_300_k_w_per_m_k": 1.1, "at_high_temperature_w_per_m_k": 1.2}, "thermodynamics": {"method": "Our harmonic sums over the same r²SCAN+rVV10 modes of our DFT code, at constant volume.", "known_error": "They weren't checked against measurements. They leave out anharmonicity, expansion, the glass transition and the configurational entropy.", "heat_capacity_j_per_g_k": {"100 K": 0.163, "150 K": 0.259, "200 K": 0.335, "250 K": 0.392, "300 K": 0.434, "400 K": 0.487, "500 K": 0.517, "600 K": 0.535}, "vibrational_entropy_at_300_k_j_per_k_and_mole_of_atoms": 18.4, "zero_point_energy_mev_per_atom": 70.9}, "vibrations": {"method": "Our sums over the same harmonic r²SCAN+rVV10 modes and Allen–Feldman diffusivities of our DFT code, with the cells pooled. A participation ratio is 1 where all atoms share a mode's energy equally.", "known_error": "They weren't checked against measurements. In four cells of various glasses, VASP's wavenumbers agreed within about 5 cm⁻¹ (root mean square). So small a cell describes the lowest band poorly, and overstates a localised mode's participation ratio.", "columns": ["per cent of the modes", "their mean diffusivity in mm²/s", "per cent of the conductivity at 300 K", "their mean participation ratio at Γ", "per cent of the infrared intensity at Γ, by the Born charges of every cell"], "by_wavenumber_per_cm": {"0 to 50": [1.3, 1.032, 4.6, 0.16, 0.1], "50 to 100": [5.6, 0.532, 10.3, 0.2, 0.7], "100 to 150": [8.0, 0.418, 11.5, 0.25, 1.7], "150 to 200": [8.1, 0.4, 10.7, 0.38, 2.8], "200 to 250": [8.4, 0.394, 10.6, 0.43, 5.8], "250 to 300": [8.5, 0.393, 10.2, 0.43, 9.3], "300 to 350": [8.3, 0.371, 8.9, 0.43, 11.3], "350 to 400": [8.1, 0.345, 7.6, 0.42, 12.8], "400 to 450": [8.0, 0.322, 6.5, 0.41, 12.6], "450 to 500": [7.3, 0.306, 5.2, 0.38, 12.0], "500 to 550": [6.4, 0.289, 4.0, 0.34, 8.1], "550 to 600": [5.3, 0.306, 3.1, 0.32, 6.9], "600 to 650": [4.2, 0.307, 2.2, 0.29, 5.5], "650 to 700": [3.3, 0.34, 1.8, 0.31, 3.7], "700 to 750": [3.2, 0.311, 1.4, 0.27, 2.8], "750 to 800": [2.7, 0.261, 0.9, 0.2, 1.3], "800 to 850": [2.1, 0.191, 0.4, 0.12, 1.6], "850 to 900": [0.8, 0.149, 0.1, 0.08, 0.6], "900 to 950": [0.2, 0.078, 0.0, 0.03, 0.4], "950 to 1000": [0.1, 0.03, 0.0, 0.02, 0.1]}}, "dielectric_response": {"method": "Perturbation theory in r²SCAN+rVV10 by our DFT code, on a shifted 2×2×2 mesh, with the ions' part from the harmonic modes at Γ. One soft mode can dominate that part in a cell, so these are medians over every cell.", "known_error": "These weren't themselves checked against measurements. In 356 oxide cells both constants were a median 2% above those of a method in VASP, whose static constant erred by about 25% against measured oxides. That one was 1.6 to 1.8 times too high for five of nine films with much La or Zr, and only 0.4 to 0.6 of the four highest measured constants, those of Nb₂O₅, SrTa₂O₆, LaLuO₃ and a bismuth borate.", "electronic_dielectric_constant": 4.72, "static_dielectric_constant": 23.7, "mean_born_charges_e": {"Hf": 5.16, "O": -2.54, "Sc": 3.98, "Ti": 4.81}}, "run_times": ["r²SCAN+rVV10 relaxation, perturbation theory with a field and Allen–Feldman sums in our DFT code, 6 runs (97 to 102 atoms): 505 to 774 s each on 16 vCPUs (AMD EPYC)."]}